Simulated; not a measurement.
{"formula": "LiYbBi", "space_group": "P6_3mc", "property": "orbital make-up of the electronic states", "method": {"name": "r²SCAN+rVV10, with Löwdin's projections of the states", "program": "our DFT code", "known_error": "In our tests on 61 crystals, our DFT code and VASP agreed within 0.05 eV on a centre and 1 point on a share nine times in ten, but another choice of orbitals often changes a share by 10 to 60% of itself, and typically moves a centre by 0.1 eV, or by 0.3 for an early metal's d and 0.7 for a metal's p."}, "notes": ["Our DFT code projects the states on free atoms' orbitals, made orthogonal by Löwdin's method, and our own script averages over energy, so counts and shares are approximate.", "A shell's centre is the mean energy of the middle 80% of its filled states, over all its element's atoms, and its marks are the means around their 10% and 90% points. Its count includes its share of the bonds, so a formally empty shell has one too.", "Energies are from the Fermi level, and states are counted down to −12 eV, or −17 for Yb 5d, Bi 6s and Bi 6p. A shell may have gaps between its marks, so its centre is a mean and needn't be a level. Weight in a distant band can pull a mark far out, and the centre too.", "Densities of states are of both spins, and are converged to about 5%, except beside narrow peaks and in dips. Those at the Fermi level are averaged over about 0.1 eV, so beside a steep edge they take in its tail.", "The rest of the states lies in shells that aren't named, such as most elements' outer s, or in no orbital, as between the atoms. Most metals' empty p shells aren't projected on, so their neighbours' counts and shares take in part of that weight.", "The d shell of Yb is wide enough to take in part of the neighbours' states, so its weight in the filled states and at the Fermi level can be too high.", "These states are calculated without spin–orbit coupling, which would split Bi 6p and Yb 4f.", "The remaining notes are on the crystal's structure and ground state.", "A real form can lie above another if it is made at high pressure or temperature. DFT can also misrank two forms, as r²SCAN puts rutile above anatase, and hcp Co above bcc.", "r²SCAN binds trivalent Yb too weakly, by about 0.6 eV for each Yb atom beyond its usual error, and divalent YbCl₂ by 0.4, in our tests against measurement."], "caution": "The crystal's structure or ground state is in some doubt; see the notes after the results.", "values": {"filled_shells": {"Yb 5d": {"electrons_per_atom": 1.7, "centre_eV": null, "lower_mark_eV": null, "upper_mark_eV": -1.3}, "Yb 4f": {"electrons_per_atom": 13.9, "centre_eV": -0.26, "lower_mark_eV": -0.3, "upper_mark_eV": -0.2}, "Bi 6s": {"electrons_per_atom": 1.5, "centre_eV": -11.43, "lower_mark_eV": -11.8, "upper_mark_eV": -10.5}, "Bi 6p": {"electrons_per_atom": 4.0, "centre_eV": -2.94, "lower_mark_eV": -4.4, "upper_mark_eV": -1.9}}, "states_at_the_fermi_level_per_eV_per_atom": 0.23, "mean_states_per_eV_per_atom_in_ranges_from_the_fermi_level": {"−1.5 to 0 eV": 3.14, "−0.3 to 0 eV": null, "0 to 0.3 eV": 0.15, "0 to 1.5 eV": 0.43}, "shares_at_the_fermi_level_percent": {"Yb 4f": 72, "Yb 5d": 19, "Bi 6p": 6, "the rest": 4}, "states_at_the_fermi_level_per_eV_per_atom_of_its_element": {"Yb 5d": 0.13, "Yb 4f": 0.49, "Bi 6s": 0.002, "Bi 6p": 0.038}}, "structure": {"cell": {"a": 9.509, "c": 7.526}, "sites": [["Li", "2b", "1/3", "2/3", 0], ["Li", "6c", 0.1667, 0.8333, 0.349], ["Yb", "2a", 0, 0, 0.1502], ["Yb", "6c", 0.4841, 0.5159, 0.6609], ["Bi", "2b", "1/3", "2/3", 0.3926], ["Bi", "6c", 0.1667, 0.8333, 0.9259]], "relaxed_in": "r²SCAN+rVV10", "starting_structure": "a calculated one from the Materials Project"}, "ground_state": {"method": "r²SCAN+rVV10", "program": "our DFT code", "energy_above_hull_meV_per_atom": 9, "magnetic_order": "none"}, "notes_on_the_results": {"notes": ["Part of Yb 5d lies far down, among the s bands, which pull its lower mark down to −11.4 eV, and can pull its centre too, which comes out at −3.98 eV, so neither is given as a value.", "No value is given for the mean density of states from −0.3 to 0 eV, since the k-mesh may be too coarse for it.", "Within 1.5 eV of the Fermi level the density of states, per eV and atom and averaged over about 0.1 eV, is highest (23.64) at −0.25 eV. It stays above half of that from −0.38 to −0.18 eV. Unaveraged, it is under 0.002, as in a gap or a very light band, from about −0.87 to −0.37 eV.", "The remaining notes are on the crystal's structure and ground state.", "The crystal lies 9 meV per atom above another structure of this formula, one from the Materials Project in space group Pnma.", "r²SCAN puts ytterbium's filled 4f states too high, which often closes a gap. In that functional the crystal's electrons nearly fill whole bands, so the real one may well be a semiconductor."]}, "run_times": {"this_property": ["Our DFT code, r²SCAN+rVV10 single point with density of states (24 atoms, 5×5×5 k-mesh, 576-point k-mesh for the density of states): 2.9 min on 16 vCPUs (AMD EPYC)."]}}